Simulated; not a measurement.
{"formula": "Ta4MoIr5", "space_group": "P4/mmm", "property": "electric field gradients and quadrupole couplings", "method": {"name": "r²SCAN", "program": "dft", "known_error": "In our tests on 74 crystals, 83 quadrupole couplings of various elements lay typically 10% from the measured ones, and within 25% four times in five, though small ones can be far off."}, "notes": ["Spin–orbit coupling is left out, which can move the gradients at and beside Ta and Ir. In our tests it moved some heavy elements' by next to nothing, and Bi's in Bi₂Se₃ by over half."], "caution": "Some of these results are doubtful; see the notes after them.", "values": {"sites": null}, "structure": {"cell": {"a": 2.842, "c": 19.322}, "sites": [["Ta", "2g", 0, 0, 0.1992], ["Ta", "2g", 0, 0, 0.3996], ["Mo", "1a", 0, 0, 0], ["Ir", "1d", 0.5, 0.5, 0.5], ["Ir", "2h", 0.5, 0.5, 0.0969], ["Ir", "2h", 0.5, 0.5, 0.2996]], "relaxed_in": "r²SCAN", "starting_structure": "a calculated one from the Alexandria database"}, "ground_state": {"method": "r²SCAN", "program": "dft", "energy_above_hull_meV_per_atom": 52, "magnetic_order": "none"}, "notes_on_the_results": {"notes": ["The gradients are for atoms at rest. Vzz is the tensor's principal value of largest size, in 10²¹ V/m², and η its asymmetry. C_Q is the size of eQVzz/h, for ¹⁹¹Ir, which has spin 3/2 and Q = +816 mb (Stone, IAEA, INDC(NDS)-0833, 2021). A site's number counts its element's sites in the structure's order. None is given as a value, since a gradient at Ir didn't settle.", "At Ir1, Vzz = +6.59 along c and η = 0, so ¹⁹¹Ir has C_Q = 130 MHz and its NQR line at 65.0 MHz.", "The gradient at Ir2 didn't settle, since its Vzz of about −0.16 changes by 0.19 on a coarser mesh of k-points.", "At Ir3, Vzz = +4.00 along c and η = 0, so ¹⁹¹Ir has C_Q = 79.0 MHz and its NQR line at 39.5 MHz.", "By Löwdin's projections, Ir1's d orbitals hold 7.92 electrons, and dxy + dx²−y² − (dxz + dyz)/2 − dz² is +0.01, with z along the axis of Vzz; Ir3's d orbitals hold 7.91 electrons, and dxy + dx²−y² − (dxz + dyz)/2 − dz² is +0.01, with z along the axis of Vzz. These counts move charge from anions to cations, so they compare only between sites with like neighbours, and to about 0.03 electron. A positive imbalance makes Vzz more positive, but uneven p orbitals, which aren't counted, often outweigh it.", "Vzz at other sites: Ta1 +0.44, Ta2 +1.46, Mo +3.04. Vzz at Ta1 is unsure, since it changes much with the k-points.", "At another element's site that isn't called unsure, a coarser mesh of k-points may change the gradient by up to a quarter, or by 0.04 × 10²¹ V/m² where it is small."]}, "run_times": {"this_property": ["r²SCAN single point with electric field gradients, 2 runs (10 atoms, 800 eV cutoff): 76 s (1,296 k-points) and 77 s (2,400 k-points) on 16 vCPUs.", "r²SCAN single point (10 atoms, 576 k-points): 26 s on 4 vCPUs (AMD EPYC).", "Together these used 43 vCPU-minutes."]}}